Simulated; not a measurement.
{"reaction": "SiH3(NsBu2) + H2O → SiH3(OH) + HNsBu2", "what": "Exchange of NsBu2 in (di-sec-butylamino)silane (DSBAS) with H2O, in the gas", "ligands": {"NsBu2": "di-sec-butylamido", "OH": "hydroxo"}, "about": "Each species is calculated as one uncharged molecule in vacuum, in its lowest form found, whatever its form in a real solid, liquid or vapour. Molecules are chosen to fill series, and some have never been made.", "series": ["Exchange of X in SiH3X with H2O, in the gas", "Exchange of NsBu2 in SiH3(NsBu2) with a co-reactant, in the gas"], "method": {"program": "The DFT code, in Gaussian basis sets, with all electrons and scalar relativity (X2C).", "structures": "Shapes, conformers and spins were searched with the learned potential OrbMol-v2. The lowest few of each spin were then relaxed in PBE0-D3(BJ), which also gave the harmonic vibrations. That used x2c-TZVPPall on C and H, and the energies' basis on other atoms.", "energies": "Single points on those structures, each with a search for lower electronic states, in x2c-TZVPPall (quadruple zeta from K on) with added diffuse functions, and with no counterpoise correction. Open shells are unrestricted, and so is a singlet where that lowers it. Each species has the spin that is lowest in ωB97M-V, which is the main method. ωB97M(2) is a double hybrid.", "CCSD(T)": "On restricted Hartree–Fock orbitals, in x2c-TZVPPall, plus MP2's change on going to x2c-QZVPPall with added diffuse functions. Hf to Hg instead have cc-pwCVTZ-PP and cc-pwCVQZ-PP, with core potentials. The valence is correlated, with any shells just under it, and the rest is frozen. It isn't extrapolated to a complete basis.", "thermal_terms": "An ideal gas at 1 bar, of rigid rotors with PBE0-D3(BJ)'s unscaled harmonic vibrations. The entropy of modes under about 100 cm⁻¹ is damped by Grimme's formula. Only one conformer counts, so entropies and free energies of floppy molecules are rough. All the methods share these terms, and the spin–orbit shift.", "charges_and_bond_orders": "Intrinsic charges and spin populations come from the DFT code's own form of intrinsic atomic orbitals, and bond orders are Wiberg–Mayer indices in similar orbitals.", "spin_orbit_coupling": "Only degenerate radicals' first-order lowering is counted, from their PBE0 orbitals, or for a free atom from the DFT code's built-in PBE atom."}, "check_against_measurements": "This reaction counts as unchecked, as the check had too few cases like it. On 30 measured exchange enthalpies (nearly all the mean, per ligand, of replacing all of a centre's halides, methyls or hydrides with HF or water), ωB97M-V is off by a mean of 5 kJ/mol (11%), and passes the marks that were set beforehand.", "check_of_the_search": "Of 139 random reactions that were searched again, with 2.5 times the effort and other random starts, 0 of 263 species and 2 of 32 saddles came out over 4 kJ/mol lower. The largest fall in a barrier was 41 kJ/mol (13%). The reaction enthalpies moved by a mean of 0.1 kJ/mol (0.04%). That leaves out 1 whose repeat hadn't ended.", "products_less_reactants": {"enthalpy_at_298_K_kJ_per_mol": {"ωB97M-V": -42.1, "PBE0-D3(BJ)": -39.1, "r²SCAN-D4": -46.6, "ωB97M(2)": -43.3, "CCSD(T)": -42.9}, "agreement": "The 5 values agree on its sign. They span 7 kJ/mol, or 18% of ωB97M-V's.", "its_parts_kJ_per_mol": {"ωB97M-V electronic energy": -43.8, "spin–orbit shift": 0.0, "PBE0-D3(BJ) zero-point energy": 4.9, "heating to 298 K": -3.3}, "PBE0-D3(BJ)_entropy_at_298_K_J_per_mol_K": 27, "ωB97M-V_Gibbs_energy_at_1_bar_kJ_per_mol": {"298 K": -50, "500 K": -56, "700 K": -62}, "D3(BJ)_dispersion's_part_of_PBE0's_value_kJ_per_mol": 14.7}, "barrier": {"path": "One step, in the reactant's spin, in which one molecule of the co-reactant binds to the centre, and passes a hydrogen to the leaving ligand's donor atom. No other mechanism was searched, and one may be faster. Any complex of the two reactants isn't calculated here. Where a Lewis acid meets a base such as NH3 or H2O, the barrier from their complex can be higher by 100 kJ/mol or more.", "search": "It's the lowest found in 48 tries with the learned potential OrbMol-v2, refined in PBE0-D3(BJ). Only the potential's own saddle, which lies close by, was followed downhill to both sides.", "check_against_measurements": "This kind of step is unchecked, as the check had no such case. A check on 9 measured activation energies (of β-hydride elimination from alkyls of B, Al and Ga, and of the decay of SiH4, Si2H6 and GeH4) missed its marks, as only 5 gave a saddle in PBE0. With ωB97M-V added for such saddles, 9 of the same cases give one, and ωB97M-V is off by a mean of 10 kJ/mol (6.3%), and most on Si2H6, whose saddle lies under its products. Its changes between like molecules are 83% off, and too few are clear for a verdict.", "from_the_separate_reactants_to_the_saddle_without_tunnelling": {"enthalpy_at_298_K_kJ_per_mol": {"ωB97M-V": 67.4, "PBE0-D3(BJ)": 61.7, "r²SCAN-D4": 56.2, "ωB97M(2)": 70.8, "CCSD(T)": 72.6}, "agreement": "The 5 values agree on its sign. They span 16 kJ/mol, or 24% of ωB97M-V's.", "its_parts_kJ_per_mol": {"ωB97M-V electronic energy": 70.6, "spin–orbit shift": 0.0, "PBE0-D3(BJ) zero-point energy": 4.1, "heating to 298 K": -7.3}, "PBE0-D3(BJ)_entropy_at_298_K_J_per_mol_K": -175, "ωB97M-V_Gibbs_energy_at_1_bar_kJ_per_mol": {"298 K": 120, "500 K": 154, "700 K": 189}, "D3(BJ)_dispersion's_part_of_PBE0's_value_kJ_per_mol": -13.9}, "saddle_in_PBE0-D3(BJ)": {"imaginary_wavenumber_cm⁻¹": 1091, "breaking": [{"bond": "O–H", "length_Å": 1.256, "order": 0.37}, {"bond": "Si–N", "length_Å": 1.859, "order": 0.67}], "forming": [{"bond": "N–H", "length_Å": 1.234, "order": 0.48}, {"bond": "Si–O", "length_Å": 2.138, "order": 0.25}], "moving_hydrogen's_intrinsic_charge_e": 0.32, "centre's_intrinsic_charge_e": 0.79, "atoms_Å": "Si 0.000 0.000 0.000; H -0.671 0.952 -0.923; H 0.704 0.463 1.215; H 1.167 -0.405 -0.875; C -2.081 -2.697 2.798; C -0.619 -2.444 2.483; C -0.228 -2.675 1.025; C 1.287 -2.754 0.898; N -0.844 -1.651 0.142; C -1.362 -2.142 -1.160; C -0.337 -2.919 -1.970; C -2.655 -2.935 -0.986; C -3.851 -2.091 -0.585; H -2.729 -1.972 2.305; H -2.264 -2.611 3.870; H -2.386 -3.700 2.489; H 0.003 -3.109 3.089; H -0.347 -1.424 2.768; H -0.648 -3.638 0.721; H 1.759 -1.851 1.290; H 1.613 -2.881 -0.132; H 1.655 -3.600 1.481; H -1.613 -1.239 -1.729; H 0.582 -2.349 -2.098; H -0.094 -3.875 -1.500; H -0.745 -3.135 -2.958; H -2.866 -3.433 -1.937; H -2.496 -3.736 -0.259; H -4.059 -1.329 -1.340; H -3.691 -1.580 0.365; H -4.746 -2.706 -0.479; O -1.765 0.238 1.183; H -1.655 -0.925 0.723; H -2.433 0.785 0.768"}}, "rates": {"method": "Transition-state theory for this one path, with no tunnelling or recrossing, for a free precursor molecule in 100 Pa of the co-reactant. It's capped where the step or its reverse would outrun the collisions of hard spheres 5 Å across. Where the two bind by over about 90 kJ/mol, most of the precursor can be held as their complex, and reacts more slowly than this. It's the forward rate alone, in the high-pressure limit, so a small molecule at a reactor's pressure can be far slower, and a surface far faster. The rates aren't checked against measurements, and an error of 10 kJ/mol changes one 8-fold at 300 °C. The methods share their entropies, whose error can be tenfold too, and isn't in the spread.", "200 °C": {"log10_of_the_rate_per_s": {"ωB97M-V": -6.6, "PBE0-D3(BJ)": -5.9, "r²SCAN-D4": -5.3, "ωB97M(2)": -6.9, "CCSD(T)": -7.1}, "spread_across_methods_in_powers_of_ten": 1.8, "in_ωB97M-V": {"set_by": "the saddle", "ΔH_kJ_per_mol": 67, "log10_of_the_prefactor_of_exp(−ΔH/RT)_per_s": 0.8}}, "300 °C": {"log10_of_the_rate_per_s": {"ωB97M-V": -5.1, "PBE0-D3(BJ)": -4.6, "r²SCAN-D4": -4.1, "ωB97M(2)": -5.4, "CCSD(T)": -5.6}, "spread_across_methods_in_powers_of_ten": 1.5, "in_ωB97M-V": {"set_by": "the saddle", "ΔH_kJ_per_mol": 67, "log10_of_the_prefactor_of_exp(−ΔH/RT)_per_s": 1.0}}, "400 °C": {"log10_of_the_rate_per_s": {"ωB97M-V": -4.1, "PBE0-D3(BJ)": -3.7, "r²SCAN-D4": -3.3, "ωB97M(2)": -4.4, "CCSD(T)": -4.5}, "spread_across_methods_in_powers_of_ten": 1.3, "in_ωB97M-V": {"set_by": "the saddle", "ΔH_kJ_per_mol": 68, "log10_of_the_prefactor_of_exp(−ΔH/RT)_per_s": 1.1}}}, "species": [{"species": "SiH3(NsBu2)", "name": "(di-sec-butylamino)silane (DSBAS)", "formula": "C8H21NSi", "spin": "singlet", "starts_relaxed": {"by the learned potential": 32, "by DFT, until clearly higher": 2}, "in_PBE0-D3(BJ)": {"bonds_to_the_centre": [{"ligand": "H", "count": 2, "distances_Å": {"Si–H": 1.486}, "bond_order": 0.94, "relaxed_force_constant_N_per_m": 278, "ligand's_intrinsic_charge_e": -0.13}, {"ligand": "H", "count": 1, "distances_Å": {"Si–H": 1.496}, "bond_order": 0.89, "relaxed_force_constant_N_per_m": 265, "ligand's_intrinsic_charge_e": -0.17}, {"ligand": "NsBu2", "count": 1, "distances_Å": {"Si–N": 1.716}, "bond_order": 0.9, "relaxed_force_constant_N_per_m": 427, "ligand's_intrinsic_charge_e": -0.32}], "angles_degrees": {"H–Si–H": [107, 110], "H–Si–N": [108, 110, 115]}, "centre's_charge_e": {"intrinsic": 0.76, "Bader": 2.83}, "dipole_moment_D": 1.3, "highest_filled_level_eV": -6.19, "orbital_gap_eV": 5.99, "zero_point_energy_kJ_per_mol": 728.0, "entropy_at_298_K_J_per_mol_K": 487, "strongest_harmonic_infrared_bands_[cm⁻¹,km/mol]": [[971, 213], [1218, 132], [2151, 168], [2213, 204], [3117, 130]], "atoms_Å": "Si 0.000 0.000 0.000; H -1.034 0.853 -0.642; H 0.290 0.497 1.370; H 1.255 0.167 -0.796; C -0.553 -3.335 3.502; C -0.824 -2.279 2.444; C -0.166 -2.561 1.093; C 1.353 -2.630 1.188; N -0.607 -1.604 0.080; C -1.311 -2.136 -1.085; C -0.472 -3.127 -1.884; C -2.675 -2.719 -0.719; C -3.645 -1.681 -0.187; H -0.826 -4.331 3.143; H -1.133 -3.140 4.405; H 0.499 -3.365 3.792; H -0.494 -1.298 2.801; H -1.900 -2.197 2.276; H -0.516 -3.548 0.773; H 1.764 -1.683 1.550; H 1.788 -2.835 0.209; H 1.678 -3.413 1.875; H -1.504 -1.276 -1.740; H 0.484 -2.684 -2.168; H -0.267 -4.035 -1.311; H -0.995 -3.427 -2.794; H -3.094 -3.197 -1.610; H -2.539 -3.521 0.014; H -3.864 -0.926 -0.946; H -3.228 -1.164 0.678; H -4.591 -2.135 0.113"}}, {"species": "H2O", "name": "water", "formula": "H2O", "smiles": "O", "spin": "singlet"}, {"species": "SiH3(OH)", "name": "hydroxysilane", "formula": "H4OSi", "spin": "singlet", "starts_relaxed": {"by the learned potential": 24, "by DFT, until clearly higher": 3}, "in_PBE0-D3(BJ)": {"bonds_to_the_centre": [{"ligand": "H", "count": 3, "distances_Å": {"Si–H": 1.479}, "bond_order": 0.94, "relaxed_force_constant_N_per_m": 291, "ligand's_intrinsic_charge_e": -0.13}, {"ligand": "OH", "count": 1, "distances_Å": {"Si–O": 1.649}, "bond_order": 0.8, "relaxed_force_constant_N_per_m": 463, "ligand's_intrinsic_charge_e": -0.46}], "angles_degrees": {"H–Si–H": [108, 110], "H–Si–O": [106, 112]}, "centre's_charge_e": {"intrinsic": 0.92, "Bader": 2.87}, "dipole_moment_D": 1.28, "highest_filled_level_eV": -8.76, "orbital_gap_eV": 8.26, "zero_point_energy_kJ_per_mol": 100.8, "entropy_at_298_K_J_per_mol_K": 258, "strongest_harmonic_infrared_bands_[cm⁻¹,km/mol]": [[196, 96], [846, 185], [986, 173], [2205, 253], [2254, 96]], "atoms_Å": "Si 0.000 0.000 0.000; H -0.034 -1.278 -0.745; H -1.348 0.300 0.552; H 0.952 -0.102 1.139; O 0.478 1.142 -1.089; H 0.560 2.045 -0.787"}}, {"species": "HNsBu2", "name": "di-sec-butylamine", "formula": "C8H19N", "smiles": "CC[C@H](C)N[C@@H](C)CC", "spin": "singlet"}], "run_times": ["search over shapes, conformers and spins, with the learned potential OrbMol-v2, 4 runs (3 to 31 atoms): 11 to 157 s each on 4 vCPUs (AMD EPYC).", "PBE0-D3(BJ) relaxations and vibrations, in the DFT code (31 atoms): 123 s on 16 vCPUs (AMD EPYC).", "single points in four functionals, with PBE0's charges and bond orders, in the DFT code, 2 runs (31 to 34 atoms): 116 to 136 s each on 16 vCPUs (AMD EPYC).", "PBE0-D3(BJ) relaxations and vibrations, in the DFT code, 2 runs (3 to 6 atoms): 7 to 18 s each on 4 vCPUs (AMD EPYC).", "single points in four functionals, with PBE0's charges and bond orders, in the DFT code, 2 runs (3 to 6 atoms): 13 to 20 s each on 4 vCPUs (AMD EPYC).", "PBE0-D3(BJ) relaxations and vibrations, in the DFT code (28 atoms): 186 s on 8 vCPUs (AMD EPYC).", "single points in four functionals, with PBE0's charges and bond orders, in the DFT code (28 atoms): 158 s on 8 vCPUs (AMD EPYC).", "CCSD(T) in a triple-zeta basis, and MP2 in a quadruple-zeta one, in the DFT code, 2 runs (31 to 34 atoms): 32 to 58 s each on one H200.", "CCSD(T) in a triple-zeta basis, and MP2 in a quadruple-zeta one, in the DFT code, 2 runs (3 to 6 atoms): 3 to 5 s each on 4 vCPUs (AMD EPYC).", "CCSD(T) in a triple-zeta basis, and MP2 in a quadruple-zeta one, in the DFT code (28 atoms): 606 s on 32 vCPUs (AMD EPYC).", "search for the saddle point, with the learned potential OrbMol-v2 (34 atoms): 1,605 s on 4 vCPUs (AMD EPYC).", "PBE0-D3(BJ) saddle search and vibrations, in the DFT code (34 atoms): 174 s on 16 vCPUs (AMD EPYC)."]}